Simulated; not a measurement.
{"formula": "Bi2InTe4", "space_group": "R-3m", "property": "one free layer's structure and bands, and the energy to peel it off the crystal", "method": {"name": "r²SCAN+rVV10", "program": "dft", "known_error": "In our tests its exfoliation energies lay within the wide scatter of measurements for three crystals and 35% under the one measurement for a fourth, and of gapless layers only graphene has been compared, whose work function it put 0.3 eV too low."}, "notes": ["The layer's values leave out spin–orbit coupling.", "The shortest contact between the crystal's layers is Te–Te.", "The layer was relaxed with about 14 Å of vacuum between its images, keeping its symmetry, and wasn't tested for distortions or unstable vibrations. Its cell is converged to about 0.3% by its stress, with any steps made between relaxations in fixed cells.", "The space group and the ground state are the bulk crystal's, as are the sizes of the errors in the later notes, though their warnings about the method hold for the layer too."], "caution": "The crystal's structure or ground state is in some doubt; see the notes after the results.", "structure": {"free_layer": {"layer_group_in_its_standard_setting": "p-3m1", "cell": {"a": 4.34, "b": 4.34, "gamma": 120.0}, "columns": ["element", "x", "y", "height_Å"], "atoms": [["Bi", 0.6667, 0.3333, -3.9], ["Bi", 0.3333, 0.6667, 3.9], ["In", 0.0, 0.0, 0.0], ["Te", 0.0, 0.0, -5.641], ["Te", 0.3333, 0.6667, -1.805], ["Te", 0.6667, 0.3333, 1.805], ["Te", 0.0, 0.0, 5.641]], "relaxed_in": "r²SCAN+rVV10"}, "bulk_crystal": {"cell": {"a": 4.366, "c": 42.356}, "sites": [["Bi", "6c", 0, 0, 0.4247], ["In", "3a", 0, 0, 0], ["Te", "6c", 0, 0, 0.1323], ["Te", "6c", 0, 0, 0.2912]], "relaxed_in": "r²SCAN+rVV10", "starting_structure": "a calculated one from the Alexandria database"}}, "values": {"exfoliation_energy_meV_per_Å2": 20.8, "exfoliation_energy_meV_per_atom": 49, "layer_band_gap_eV": 0.0, "layer_states_at_fermi_level_per_eV_per_atom": 0.47, "layer_work_function_eV": 4.77, "layer_magnetic_order": "none", "layer_thickness_between_outermost_nuclei_Å": 11.28, "layer_strain_when_freed_percent": -0.6, "layer_spacing_in_the_crystal_Å": 14.12, "shortest_contact_between_layers_Å": 3.85}, "ground_state": {"method": "r²SCAN+rVV10", "program": "dft", "energy_above_hull_meV_per_atom": 35, "magnetic_order": "none"}, "notes_on_the_results": {"notes": ["The remaining notes are on the crystal's structure and ground state.", "Spin–orbit coupling takes the ground state's density of states at the Fermi level from 0.51 to 0.67 per eV per atom. So large a change may come from a sharp peak, and is then unreliable."]}, "run_times": {"this_property": ["r²SCAN+rVV10 single point, 5 runs (7 atoms, 845 k-points): 15 to 24 s each on 16 vCPUs (AMD EPYC), summing to 1.7 min.", "r²SCAN+rVV10 single point, 2 runs (7 atoms, 169 k-points, cell with vacuum): 9 to 11 s each on 4 vCPUs (AMD EPYC).", "r²SCAN+rVV10 relaxation in a fixed cell, 3 runs (7 atoms, 169 k-points, cell with vacuum, 5 steps): 8 to 10 s each on 16 vCPUs (AMD EPYC), summing to 28 s.", "r²SCAN+rVV10 single point with band energies (7 atoms, 169 k-points, bands at 77 k-points, cell with vacuum): 8 s on 16 vCPUs (AMD EPYC).", "Together these used 38 vCPU-minutes."]}}